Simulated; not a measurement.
{"formula": "BaCo2(P2O7)2", "space_group": "P-1", "property": "vacancy", "of": {"defect": "Co vacancy", "charge": 0}, "method": {"name": "r²SCAN+U (U = 2.3 eV on Co) supercell, relaxed in a fixed cell", "program": "dft", "known_error": ""}, "notes": ["Only the neutral defect was calculated, though in a crystal with a gap a charged one may cost less.", "The remaining notes are on the crystal's structure and ground state.", "In our tests on oxides, the gap in r²SCAN with a U missed measured ones by 0.5 eV on average, and was about as often too wide as too narrow.", "r²SCAN+U can choose the wrong magnetic order, or give one to a crystal that really has none."], "structure": {"cell": {"a": 6.124, "b": 6.25, "c": 7.849, "alpha": 96.1, "beta": 102.14, "gamma": 105.28}, "sites": [["Ba", "1a", 0, 0, 0], ["Co", "2i", 0.379, 0.6907, 0.2278], ["P", "2i", 0.1824, 0.4655, 0.8083], ["P", "2i", 0.4841, 0.2468, 0.3349], ["O", "2i", 0.0659, 0.6843, 0.2652], ["O", "2i", 0.2141, 0.6436, 0.9671], ["O", "2i", 0.2565, 0.5991, 0.6564], ["O", "2i", 0.3113, 0.3624, 0.2421], ["O", "2i", 0.3369, 0.3107, 0.8478], ["O", "2i", 0.4361, 0.0222, 0.2176], ["O", "2i", 0.475, 0.232, 0.5234]], "relaxed_in": "r²SCAN+U (U = 2.3 eV on Co)", "starting_structure": "a guess, made by putting other elements into another crystal's structure, and relaxing or resizing it with learned potentials"}, "values": {"formation_energy_with_its_atom_put_in_its_element_eV": null, "element_as": null, "change_of_net_moment_muB": null}, "ground_state": {"method": "r²SCAN+U", "program": "dft", "energy_above_hull_meV_per_atom": 13, "magnetic_order": "antiferromagnetic", "kind_of_order_is_decided_in_this_method": false}, "notes_on_the_results": {"notes": ["Its energy isn't settled. It changes how the orbitals are filled over 5.0 Å away, so the supercell has left the crystal's state. In a supercell of 126 atoms that repeats every 12.2 Å, the calculation gave 8.24 eV for the vacancy, against Co's fitted energy. The cell's net moment changed by 5.00 μB. A lone vacancy's energy in this crystal may be very different, so nothing here counts as a value. A learned potential (PET-OMat) gave DFT its first guess. Two further starting structures for DFT had a new bond between two of the vacancy's anions. Those gave no clearly lower form."]}, "run_times": {"this_property": ["The learned potential PET-OMat, relaxations of a supercell with a vacancy (125 atoms, 1 defect position): 6.6 min on 16 vCPUs (AMD EPYC).", "r²SCAN+U relaxation in a fixed cell, 14 runs (8 k-points, spin-polarised): from 5.6 min (126 atoms, 9 steps) to 20 min (125 atoms, 23 steps) on 16 vCPUs (AMD EPYC), summing to 2.9 h.", "r²SCAN+U single point, 3 runs (spin-polarised): from 30 s (42 atoms, 24 k-points) to 2.6 min (125 atoms, 12 k-points) on 16 vCPUs (AMD EPYC), summing to 3.8 min.", "Together these used 49 vCPU-hours.", "Its runs, timed or not, include those on the perfect crystal, but not any shared ones behind its element's energy."]}}